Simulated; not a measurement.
{"subject": "A step of wet etching: the Si–O bond of Si(OH)₃–OTi(OH)₃, attacked in water by HF with H₃O⁺, with 3 further water molecules", "context": "The cluster is a free molecule that stands for one site of a silicate of Ti, with no lattice to hold it. A metal starts with at most four neighbours here, fewer than it has in many solids, and so may react far more easily than its film. Its levels include its uptake of water, which is taken to be fast, so they aren't like for like with a nonmetal's. It can take up only the case's own few waters, which it shares with any second metal, so it may still have too few. The etchant is met in acidified HF. Clusters and etchants are crossed systematically, so this needn't be a workable etch, and one step's rate isn't a film's etch rate.", "cluster_smiles": "[OH][Ti]([OH])([OH])[O:2][Si:1](O)(O)O", "etchant_smiles": "[FH:3].[OH3+]", "numbered_atoms": "1 is the centre, 2 leaves it, and 3 or an atom like it attacks. Protons on N, O, S and halogens are free to move, so the names are of the starting forms.", "total_charge": 1, "method": {"search": "A learned potential (OrbMol-v2), with a correction for the solvent that we fitted to DFT, searched at random for the complexes, intermediates and saddles, with protons passing directly or by way of the other molecules. It kept only paths on which the named etchant breaks the named bond, though a water may bind the centre too, and which leave the cluster's other bonds whole. So an attack by another of the molecules, on another bond or on a capping group may be faster. It also left out structures with a further bridge to a metal, which can be much lower. Most of that search ran on a quicker network that we taught to copy the potential, which then refined the lowest. A second search tried more of the waters on each metal, and other ways of sharing them and their protons, at the minima and saddles of the likelier paths, and a third did so again at those that then seemed to decide the barrier. DFT converged those that seemed clearly lower, and ωB97M-V chose among them. B3LYP-D4 binds each of a metal's ligands about 10 kJ/mol more weakly than ωB97M-V. That, and its liking for H₃O⁺, were then allowed for in choosing those forms, the paths and the side wells. All structures are closed shells, so no path by way of radicals, or of the solid's own electrons and holes, was searched.", "structures_and_vibrations": "B3LYP-D4 in PySCF, in a C-PCM continuum of water with SMD's radii (but at least 2 Å for metals), then converged the lowest candidates, followed each saddle downhill to both its ends by relaxations in short steps, and gave the vibrations, by differences of its forces. Its basis is def2-SVP on H to F, and def2-TZVP on heavier atoms without the main groups' f functions, with diffuse functions on N, chalcogens and halogens. Every structure, vibration and energy here is from DFT or beyond. ", "energies": "Final energies are single points by PySCF, in the def2-TZVPD basis with density fitting, in SMD's continuum of water at 25 °C, with SMD18's radii for Br and I and at least 2 Å for each metal. Elements past Kr have def2's scalar-relativistic core potentials, and there is no other relativity, no spin–orbit coupling and no counterpoise correction. The second continuum is C-PCM, with 1.2 times the van der Waals radii (1.32 Å for H, and at least 2.4 Å for metals) and no surface tensions. The values in a vacuum are on the same structures. There most ions with two or more negative charges don't bind their last electrons, which only the basis holds in. CCSD(T) is a composite estimate of its basis limit in a vacuum, with ωB97M-V's solvation energy added: Hartree–Fock in quadruple zeta, MP2's correlation extrapolated from triple and quadruple zeta (both by PySCF), and Psi4's DLPNO-CCSD(T) less its local MP2 in triple zeta, with its normal cut-offs, but for a tight one on pairs and looser ones on triples. The bases are jun-cc-pV(n+d)Z for H, B to F and Al to Cl, cc-pwCVnZ for the d block, and aug-cc-pwCVnZ less its highest diffuse shell for the heavier p block, with core potentials from Cu on. The d block's outer cores and the heavier p block's d shells are correlated, and other cores are frozen. On 14 small reactions of ours, the local approximation was 0.014 eV (0.6% of their mean size) from canonical CCSD(T) on average, and at most 0.04 eV (3%), and bound every complex a little too weakly.", "charges_and_bond_orders": "Charges, Wiberg's bond orders (both in intrinsic atomic orbitals) and frontier levels are ωB97M-V's in SMD. Atoms are numbered by their lines in that point's own structure, and angles are in degrees.", "free_energies": "A free energy adds to each method's energy the zero-point and thermal terms of a rigid rotor and harmonic oscillator, with Grimme's free-rotor entropy for soft modes, at 1 mol/L. Each state is the lowest arrangement that was found for it, with no symmetry number or entropy of conformers, so values are for one bond. Changes of conformer and of hydrogen bonds, the moves of protons away from an intermediate's centre or within the reactants' and products' complexes, and a metal's uptake of water are all taken to be fast.", "barriers_and_rates": "The barrier is the largest rise in free energy along the path, from the separate reactants, their complex, or any intermediate that is reached before that rise's top. B3LYP-D4, with estimated thermal terms, judges which minima off the path are so reached. But where such a minimum seemed deep enough to raise the barrier, and its way in lay within about 30 kJ/mol of that top, ωB97M-V at 25 °C settles it for all methods. Every method's barrier is along the path that is lowest by ωB97M-V, which needn't be its own lowest. Rates are Eyring's, with no tunnelling or recrossing. The continuum is that of pure water at 25 °C at every temperature, which is a rough stand-in for a hot or concentrated bath, and its own entropy is counted in the energy. Bringing molecules together costs a gas's entropy here, so a barrier from the separate reactants probably grows too fast with temperature, by roughly 15 kJ/mol in 100 K, and these rates give no reliable activation energy."}, "known_errors": "These calculations missed their check against measurements, in every method. On 31 measured rates of molecules in water, ωB97M-V's barriers are 13 kJ/mol (17%) off on average, which is over a hundredfold in rate. It orders 49 of 53 clearly different pairs of molecules' rates rightly, but its differences are about as far off as the measured ones are large. Against 19 etch rates of Si, Ge and their compounds, each taken as one site's barrier, it's 27 kJ/mol (30%) off, and orders only 16 of 21 clear pairs rightly, so it doesn't predict selectivities. Its 22 activation energies are 30 kJ/mol (51%) too low on average. No molecule tested an oxidation, fluoride's attack on Si, or any bond of Si or Ge but Si–O, and nothing tested HfO₂, ZrO₂, a low-k film or any III–V compound but AlN. For Si–O bonds, ωB97M-V's barriers are 13 kJ/mol (19%) too high on average for four methylsiloxanes with H₃O⁺ and OH⁻, but 30 (30%) too low against six etch rates of silica. In our own tests, three new searches in place of the one, with an earlier and less thorough way of following them up, moved 102 barriers by 4 kJ/mol (6%) on average, 13 of them by over 10, and by at most 26. Converging and vibrating the structures again in a triple-zeta basis on every atom moved 21 smaller cases' barriers by 1.2 kJ/mol (1.4%) on average, and by at most 4. The forces leave out the grid's response. Adding it, on a finer grid, moved 34 structures' free energies by 0.3 kJ/mol on average (0.4% of a typical barrier), and by at most 3.", "separate_reactants": {"about": "The zero of every level is the cluster alone at 1 mol/L, and the etchant together with its waters at 1 mol/L, each in the continuum. That leaves out the coming together of HF and H₃O⁺ from a dilute bath, whose free energy is +21 kJ/mol by ωB97M-V at 1 mol/L, from three waters round each. Its metal has taken up no more water there, so the other levels include any that it then binds.", "cluster": {"centre": "Si2", "centre's_charge": 1.95, "centre's_neighbours": [{"atoms": "Si2–O5", "group": "O(Ti), which leaves", "length_ang": 1.634, "bond_order": 0.74, "charge": -0.91, "hydrogen_bonds_accepted": 0}, {"atoms": "Si2–O1", "group": "OH", "length_ang": 1.634, "bond_order": 0.75, "charge": -0.92, "hydrogen_bonds_accepted": 0, "angle_from_the_leaving_atom": 112}, {"atoms": "Si2–O3", "group": "OH", "length_ang": 1.634, "bond_order": 0.74, "charge": -0.92, "hydrogen_bonds_accepted": 0, "angle_from_the_leaving_atom": 112}, {"atoms": "Si2–O4", "group": "OH", "length_ang": 1.641, "bond_order": 0.74, "charge": -0.93, "hydrogen_bonds_accepted": 0, "angle_from_the_leaving_atom": 107}], "highest_filled_eV": -11.263, "lowest_empty_eV": 0.496}, "etchant_with_its_waters": {"molecules": "HF + H₃O⁺ + 3 H₂O", "highest_filled_eV": -12.274, "imaginary_modes_counted_as_real_per_cm": ["30i"]}}, "mechanism": "associative: the centre takes a new group, and the bond breaks afterwards", "lowest_path_found": [{"point": "the reactants' complex", "molecules": "SiTiH₁₂O₉²⁺ + F⁻ + 2 H₂O", "free_energy_at_25_C_kJ_per_mol": {"ωB97M-V": -27.7, "PBE0-D3(BJ)": -14.2, "r²SCAN-D4": -25.0, "LC-ωPBE-D3(BJ)": -20.7, "ωB97M-V in C-PCM": -29.1}, "energy_without_thermal_terms_by_ωB97M-V_kJ_per_mol": -116.8, "centre": "Si6", "centre's_charge": 1.94, "centre's_neighbours": [{"atoms": "Si6–O5", "group": "O(Ti), which leaves", "length_ang": 1.647, "bond_order": 0.68, "charge": -0.8, "hydrogen_bonds_accepted": 0}, {"atoms": "Si6–O7", "group": "OH", "length_ang": 1.642, "bond_order": 0.72, "charge": -0.9, "hydrogen_bonds_accepted": 1, "angle_from_the_leaving_atom": 108}, {"atoms": "Si6–O8", "group": "OH", "length_ang": 1.626, "bond_order": 0.77, "charge": -0.91, "hydrogen_bonds_accepted": 0, "angle_from_the_leaving_atom": 112}, {"atoms": "Si6–O9", "group": "OH", "length_ang": 1.624, "bond_order": 0.79, "charge": -0.94, "hydrogen_bonds_accepted": 0, "angle_from_the_leaving_atom": 108}]}, {"point": "saddle 1", "what": "Between the two ends of its descents, Si6–F10 forms and H27 moves from F10 to O3.", "unstable_mode_per_cm": "194i", "that_mode_mostly_changes": ["Si6–F10"], "free_energy_at_25_C_kJ_per_mol": {"ωB97M-V": 2.2, "PBE0-D3(BJ)": 22.2, "r²SCAN-D4": 8.5, "LC-ωPBE-D3(BJ)": 13.1, "ωB97M-V in C-PCM": -3.5}, "energy_without_thermal_terms_by_ωB97M-V_kJ_per_mol": -90.6, "centre": "Si6", "centre's_charge": 1.91, "centre's_neighbours": [{"atoms": "Si6–O5", "group": "O(Ti), which leaves", "length_ang": 1.651, "bond_order": 0.67, "charge": -0.78, "hydrogen_bonds_accepted": 0}, {"atoms": "Si6–O7", "group": "OH", "length_ang": 1.681, "bond_order": 0.65, "charge": -0.89, "hydrogen_bonds_accepted": 1, "angle_from_the_leaving_atom": 97}, {"atoms": "Si6–O8", "group": "OH", "length_ang": 1.656, "bond_order": 0.71, "charge": -0.89, "hydrogen_bonds_accepted": 1, "angle_from_the_leaving_atom": 116}, {"atoms": "Si6–O9", "group": "OH", "length_ang": 1.642, "bond_order": 0.76, "charge": -0.91, "hydrogen_bonds_accepted": 0, "angle_from_the_leaving_atom": 117}, {"atoms": "Si6–F10", "group": "F", "length_ang": 2.21, "bond_order": 0.21, "charge": -0.67, "hydrogen_bonds_accepted": 1, "angle_from_the_leaving_atom": 82}], "other_changing_bonds": [{"atoms": "O3–H27", "length_ang": 1.046, "bond_order": 0.61}, {"atoms": "F10–H27", "length_ang": 1.398, "bond_order": 0.21}]}, {"point": "intermediate 1", "what": "an adduct", "molecules": "SiTiH₁₂O₉F⁺ + 2 H₂O", "free_energy_at_25_C_kJ_per_mol": {"ωB97M-V": -32.8, "PBE0-D3(BJ)": -13.9, "r²SCAN-D4": -25.0, "LC-ωPBE-D3(BJ)": -24.8, "ωB97M-V in C-PCM": -42.7}, "energy_without_thermal_terms_by_ωB97M-V_kJ_per_mol": -126.6, "centre": "Si6", "centre's_charge": 1.92, "centre's_neighbours": [{"atoms": "Si6–O5", "group": "O(Ti), which leaves", "length_ang": 1.775, "bond_order": 0.51, "charge": -0.7, "hydrogen_bonds_accepted": 0}, {"atoms": "Si6–O7", "group": "OH", "length_ang": 1.685, "bond_order": 0.67, "charge": -0.87, "hydrogen_bonds_accepted": 1, "angle_from_the_leaving_atom": 89}, {"atoms": "Si6–O8", "group": "OH", "length_ang": 1.68, "bond_order": 0.68, "charge": -0.87, "hydrogen_bonds_accepted": 1, "angle_from_the_leaving_atom": 89}, {"atoms": "Si6–O9", "group": "OH", "length_ang": 1.682, "bond_order": 0.67, "charge": -0.88, "hydrogen_bonds_accepted": 1, "angle_from_the_leaving_atom": 89}, {"atoms": "Si6–F10", "group": "F", "length_ang": 1.724, "bond_order": 0.49, "charge": -0.65, "hydrogen_bonds_accepted": 0, "angle_from_the_leaving_atom": 179}]}, {"point": "saddle 2", "what": "Between the two ends of its descents, Si6–O5 breaks.", "unstable_mode_per_cm": "159i", "that_mode_mostly_changes": ["O5–Si6"], "free_energy_at_25_C_kJ_per_mol": {"ωB97M-V": -12.8, "PBE0-D3(BJ)": 14.2, "r²SCAN-D4": 3.0, "LC-ωPBE-D3(BJ)": -0.2, "ωB97M-V in C-PCM": -16.8}, "energy_without_thermal_terms_by_ωB97M-V_kJ_per_mol": -99.8, "centre": "Si6", "centre's_charge": 1.95, "centre's_neighbours": [{"atoms": "Si6–O5", "group": "O(Ti), which leaves", "length_ang": 2.287, "bond_order": 0.22, "charge": -0.64, "hydrogen_bonds_accepted": 0}, {"atoms": "Si6–O7", "group": "OH", "length_ang": 1.638, "bond_order": 0.75, "charge": -0.91, "hydrogen_bonds_accepted": 0, "angle_from_the_leaving_atom": 82}, {"atoms": "Si6–O8", "group": "OH", "length_ang": 1.668, "bond_order": 0.67, "charge": -0.86, "hydrogen_bonds_accepted": 2, "angle_from_the_leaving_atom": 81}, {"atoms": "Si6–O9", "group": "OH", "length_ang": 1.633, "bond_order": 0.77, "charge": -0.91, "hydrogen_bonds_accepted": 0, "angle_from_the_leaving_atom": 84}, {"atoms": "Si6–F10", "group": "F", "length_ang": 1.638, "bond_order": 0.57, "charge": -0.62, "hydrogen_bonds_accepted": 0, "angle_from_the_leaving_atom": 178}]}, {"point": "the products' complex", "molecules": "TiH₉O₆⁺ + SiH₃O₃F + 2 H₂O", "free_energy_at_25_C_kJ_per_mol": {"ωB97M-V": -26.7, "PBE0-D3(BJ)": -7.8, "r²SCAN-D4": -13.8, "LC-ωPBE-D3(BJ)": -18.4, "ωB97M-V in C-PCM": -32.6}, "energy_without_thermal_terms_by_ωB97M-V_kJ_per_mol": -107.9, "centre": "Si6", "centre's_charge": 2.01, "centre's_neighbours": [{"atoms": "Si6–O5", "group": "O(Ti), which leaves", "length_ang": 3.528, "bond_order": 0, "charge": -0.63, "hydrogen_bonds_accepted": 1}, {"atoms": "Si6–O7", "group": "OH", "length_ang": 1.643, "bond_order": 0.71, "charge": -0.89, "hydrogen_bonds_accepted": 1}, {"atoms": "Si6–O8", "group": "OH", "length_ang": 1.61, "bond_order": 0.8, "charge": -0.95, "hydrogen_bonds_accepted": 0}, {"atoms": "Si6–O9", "group": "OH", "length_ang": 1.619, "bond_order": 0.79, "charge": -0.94, "hydrogen_bonds_accepted": 0}, {"atoms": "Si6–F10", "group": "F", "length_ang": 1.607, "bond_order": 0.62, "charge": -0.59, "hydrogen_bonds_accepted": 0}]}], "barrier": {"at_25_C_kJ_per_mol": {"ωB97M-V": 29.8, "PBE0-D3(BJ)": 36.5, "r²SCAN-D4": 33.5, "LC-ωPBE-D3(BJ)": 33.8, "ωB97M-V in C-PCM": 25.9}, "range_over_the_methods_kJ_per_mol": 10.6, "that_range_as_percent_of_ωB97M-V's_barrier": 36, "by_ωB97M-V_it_runs": "from the reactants' complex to saddle 1", "its_parts_by_ωB97M-V_kJ_per_mol": {"energy_in_a_vacuum": -9.4, "the_continuum": 35.6, "zero_point_energy": 0.7, "thermal_enthalpy": -2.3, "minus_T_times_entropy": 5.2}, "the_same_rise_by_the_structures'_B3LYP-D4_kJ_per_mol": 42.4}, "rates": [{"celsius": 25, "barrier_by_ωB97M-V_kJ_per_mol": 29.8, "log10_of_the_rate_per_second_with_1_mol_per_L_of_etchant_with_its_parts_together": {"ωB97M-V": 7.6, "PBE0-D3(BJ)": 6.4, "r²SCAN-D4": 6.9, "LC-ωPBE-D3(BJ)": 6.9, "ωB97M-V in C-PCM": 8.3}}, {"celsius": 80, "barrier_by_ωB97M-V_kJ_per_mol": 30.7, "log10_of_the_rate_per_second_with_1_mol_per_L_of_etchant_with_its_parts_together": {"ωB97M-V": 8.3, "PBE0-D3(BJ)": 7.4, "r²SCAN-D4": 7.8, "LC-ωPBE-D3(BJ)": 7.7, "ωB97M-V in C-PCM": 8.9}}], "net_reaction": {"about": "That bond's reaction with the neutral reagent, between separate molecules in the continuum with no explicit water, each at 1 mol/L but for water, which is pure. Against eight measured equilibria, ωB97M-V's net reactions are 28 kJ/mol (109%) too favourable for the four in which HF replaces a borate's OH, and 6 (47%) off on average for the rest. Against the NBS tables (Wagman et al., J. Phys. Chem. Ref. Data 11, Suppl. 2, 1982), ωB97M-V in SMD hydrates a lone HF 14 kJ/mol (43%) too weakly, and a water 4 kJ/mol (16%) too strongly, which by itself makes the side with HF too high.", "smiles": "F + O[Si](O)(O)[O][Ti]([OH])([OH])[OH] >> O[Si](O)(O)F + [OH][Ti]([OH])([OH])[OH]", "free_energy_at_25_C_kJ_per_mol": {"ωB97M-V": -31.1, "PBE0-D3(BJ)": -27.8, "r²SCAN-D4": -32.6, "LC-ωPBE-D3(BJ)": -28.3, "CCSD(T)": -26.4, "ωB97M-V in C-PCM": -29.3}, "energy_without_thermal_terms_by_ωB97M-V_kJ_per_mol": -9.4}, "other_saddles_or_held_points": {"about": "These are the structures' own B3LYP-D4 energies, with no thermal terms, above the reactants' complex. None is on the paths above.", "list": [{"between": ["intermediate 1", "an adduct"], "is_a_saddle": true, "energy_kJ_per_mol": 41.5, "changing_bonds_ang": ["O–H 1.21", "O–H 1.20"]}, {"between": ["the products' complex", "an adduct"], "is_a_saddle": true, "energy_kJ_per_mol": 61.8, "changing_bonds_ang": ["O–Si 2.20"]}, {"between": ["intermediate 1", "an adduct"], "is_a_saddle": true, "energy_kJ_per_mol": 63.0, "changing_bonds_ang": ["O–H 1.17", "O–H 1.25"]}, {"between": ["the reactants' complex", "an adduct"], "is_a_saddle": true, "energy_kJ_per_mol": 67.0, "changing_bonds_ang": ["Si–F 2.24", "O–H 1.45", "F–H 1.32", "O–H 1.08", "O–H 1.05"]}, {"between": ["the products' complex", "an adduct"], "is_a_saddle": true, "energy_kJ_per_mol": 81.0, "changing_bonds_ang": ["O–Si 1.91", "O–H 1.19", "O–H 1.23"]}, {"between": ["an adduct", "an adduct"], "is_a_saddle": true, "energy_kJ_per_mol": 81.2, "changing_bonds_ang": ["O–H 1.23", "O–H 1.20"]}]}, "starts_in_the_search": 9707, "series": ["Si(OH)₃ bound to a metal through O, in which what changes is the group that leaves", "Si(OH)₃–OTi(OH)₃ with each etchant"], "structures_ang": {"the separate cluster": ["O 0.521 -0.227 -2.953", "Si -0.075 0.520 -1.628", "O 0.066 2.094 -2.047", "O -1.636 0.092 -1.358", "O 0.772 0.167 -0.277", "Ti 0.505 -0.461 1.419", "O 1.384 -2.027 1.698", "O -1.304 -0.715 1.428", "O 1.057 0.700 2.686", "H 0.491 -1.194 -2.992", "H -0.253 2.767 -1.428", "H -1.828 -0.224 -0.451", "H 1.195 -2.852 1.221", "H -1.922 -0.311 2.059", "H 1.029 1.670 2.623"], "the reactants' complex": ["O 0.421 -1.584 -0.093", "Ti -1.277 -0.446 0.472", "O -2.967 -0.021 0.875", "O -1.735 -0.869 -1.494", "O -0.569 1.152 0.119", "Si 0.562 2.270 -0.308", "O 1.622 1.544 -1.332", "O -0.080 3.468 -1.200", "O 1.246 2.840 1.050", "F 1.684 0.776 2.559", "O -0.404 -0.439 2.291", "O -1.849 -2.465 0.996", "O 2.665 -0.327 0.418", "O 0.080 -0.010 -3.129", "H 0.458 -1.975 -0.980", "H -1.046 -0.554 -2.177", "H -2.609 -0.574 -1.799", "H 2.189 0.870 -0.889", "H -0.754 4.047 -0.813", "H 1.448 2.141 1.735", "H 2.463 0.054 1.316", "H -2.773 -2.755 0.926", "H -0.401 -1.254 2.820", "H 0.503 0.075 2.445", "H -1.292 -3.204 0.701", "H 1.326 -1.184 0.091", "H -3.749 -0.578 1.025", "H 3.518 -0.783 0.482", "H 0.715 0.508 -2.584", "H 0.603 -0.724 -3.526"], "saddle 1": ["O -1.066 -2.433 2.090", "Ti -0.522 -1.342 0.323", "O -2.479 -0.764 0.130", "O -0.696 -2.911 -0.530", "O -0.079 -0.238 -0.989", "Si -0.088 1.157 -1.873", "O 1.573 1.239 -2.116", "O -0.302 2.559 -1.018", "O -0.612 1.066 -3.427", "F -2.262 1.032 -1.496", "O -0.586 0.149 1.826", "O 1.432 -1.506 0.920", "O 1.039 2.150 1.441", "O 2.888 0.490 0.134", "H -0.908 -2.063 2.974", "H -0.988 -3.781 -0.212", "H -3.113 -1.449 -0.139", "H 1.914 2.014 -2.586", "H -1.233 2.718 -0.796", "H -1.578 1.022 -3.496", "H 1.848 1.691 1.127", "H 1.630 -1.752 1.838", "H -1.462 0.517 2.022", "H 0.050 0.935 1.720", "H -0.988 -3.399 2.157", "H 2.063 -0.758 0.644", "H -2.501 0.006 -0.578", "H 0.630 2.493 0.617", "H 3.849 0.397 0.053", "H 2.545 0.759 -0.758"], "intermediate 1": ["O -1.697 -1.280 -1.230", "Ti -1.238 -0.011 0.318", "O -0.177 -1.713 1.098", "O -0.913 0.715 2.230", "O 0.229 0.535 -0.406", "Si 1.941 0.447 -0.869", "O 2.022 -1.071 -0.143", "O 1.491 0.599 -2.481", "O 2.240 1.825 0.047", "F 3.603 0.346 -1.316", "O -0.674 -0.636 -3.488", "O -2.884 -1.125 1.265", "O -2.439 1.292 -0.088", "O 1.337 1.894 2.588", "H -2.619 -1.568 -1.325", "H -0.100 -1.782 2.062", "H -0.019 1.178 2.410", "H -1.326 -1.062 -2.159", "H 2.238 0.594 -3.098", "H 3.163 2.118 0.015", "H 2.888 -1.504 -0.160", "H 0.150 -0.177 -3.175", "H 0.751 -1.626 0.730", "H -0.368 -1.403 -3.996", "H -3.611 -0.612 1.653", "H -2.683 -1.834 1.898", "H -3.362 1.327 0.213", "H 1.721 1.889 1.673", "H 1.949 1.372 3.130", "H -1.612 1.274 2.606"], "saddle 2": ["O 0.189 -0.380 1.340", "Ti -0.564 1.150 -0.060", "O -2.423 0.575 0.634", "O 1.550 1.564 -0.230", "O -0.554 0.082 -1.338", "Si 0.600 -1.766 -2.033", "O -0.451 -1.658 -3.285", "O 0.004 -2.345 -0.587", "O 1.898 -0.779 -1.938", "F 1.385 -3.109 -2.547", "O -1.000 2.809 -0.729", "O -2.659 -1.972 0.218", "O -0.381 2.304 2.037", "O 2.737 0.484 1.899", "H -1.759 -2.166 -0.129", "H -2.670 0.816 1.542", "H 2.127 1.293 0.536", "H -1.063 -0.909 -3.228", "H 0.274 -3.250 -0.362", "H 1.792 0.096 -1.517", "H -3.266 -2.189 -0.506", "H -1.172 2.955 -1.672", "H 0.210 -1.222 0.830", "H 1.788 2.472 -0.475", "H 1.098 -0.233 1.687", "H -2.605 -0.417 0.507", "H -0.563 1.775 2.830", "H -0.958 3.082 2.108", "H 3.520 -0.076 1.776", "H 2.914 1.013 2.693"], "the products' complex": ["O -3.319 0.209 -2.826", "Ti -0.788 -0.102 0.237", "O -1.459 -1.507 -1.678", "O -2.357 1.074 -0.501", "O -0.477 0.820 1.570", "Si 2.871 1.919 1.408", "O 3.594 0.488 1.764", "O 2.570 1.944 -0.174", "O 1.613 2.240 2.376", "F 3.936 3.087 1.696", "O 0.302 -1.836 0.635", "O -2.355 -1.304 1.136", "O 2.881 -1.770 0.318", "O 0.537 0.504 -0.947", "H -3.096 0.686 -3.642", "H -2.758 0.866 -1.391", "H -2.276 2.039 -0.427", "H 3.117 -1.620 -0.611", "H 1.802 1.394 -0.526", "H 0.774 1.743 2.169", "H 1.308 -1.809 0.504", "H -2.947 -0.850 1.758", "H 0.131 -2.290 1.476", "H 3.733 0.243 2.693", "H -2.924 -1.828 0.548", "H -4.275 0.045 -2.873", "H -2.172 -1.093 -2.210", "H 3.205 -0.975 0.798", "H 0.603 0.082 -1.819", "H -1.773 -2.398 -1.459"]}, "run_times": ["search by a learned potential (OrbMol-v2) plus a model of solvation (30 atoms): 910 s on 32 vCPUs (AMD EPYC).", "convergence of saddles, with the descents to their ends, by B3LYP-D4 in C-PCM water, in PySCF, 11 runs (30 atoms): 532 to 1,509 s each on 16 vCPUs (AMD EPYC, Intel Xeon).", "relaxation of the lowest candidates by B3LYP-D4 in C-PCM water, in PySCF, 9 runs (30 atoms): 375 to 768 s each on 16 vCPUs (AMD EPYC, Intel Xeon).", "search by a learned potential (OrbMol-v2) plus a model of solvation, 5 runs (15 to 30 atoms): 167 to 2,532 s each on 16 vCPUs (AMD EPYC, Intel Xeon).", "vibrations by B3LYP-D4 in C-PCM water, in PySCF, 6 runs (30 atoms): 828 to 1,305 s each on 32 vCPUs (AMD EPYC).", "def2-TZVPD single points in PySCF, in four functionals in SMD water, and in ωB97M-V also in C-PCM and a vacuum, 11 runs (30 atoms): 975 to 1,356 s each on 8 vCPUs (AMD EPYC, Intel Xeon).", "relaxation of the lowest candidates by B3LYP-D4 in C-PCM water, in PySCF (15 atoms): 236 s on 8 vCPUs (AMD EPYC).", "vibrations by B3LYP-D4 in C-PCM water, in PySCF (15 atoms): 231 s on 16 vCPUs (AMD EPYC).", "relaxation of the lowest candidates by B3LYP-D4 in C-PCM water, in PySCF, 8 runs (2 to 15 atoms): 12 to 165 s each on 4 vCPUs (AMD EPYC, Intel Xeon).", "vibrations by B3LYP-D4 in C-PCM water, in PySCF, 4 runs (2 to 15 atoms): 7 to 311 s each on 4 vCPUs (AMD EPYC).", "search by a learned potential (OrbMol-v2) plus a model of solvation, 3 runs (2 to 9 atoms): 11 to 205 s each on 4 vCPUs (AMD EPYC, Intel Xeon).", "def2-TZVPD single points in PySCF, in four functionals in SMD water, and in ωB97M-V also in C-PCM and a vacuum, 5 runs (2 to 15 atoms): 11 to 328 s each on 4 vCPUs (AMD EPYC)."]}